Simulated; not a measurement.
{"formula": "K4ZnO3", "space_group": "P-1", "property": "effective masses", "method": {"name": "r²SCAN without spin–orbit coupling or phonons, as the bare bands' conductivity masses, averaged over each edge's carriers at 300 K", "program": "The DFT code and BoltzTraP2 26.3.1", "known_error": "We have no test on bands as narrow as its holes', whose masses depend strongly on the functional, and whose real carriers often hop as small polarons, while in our tests the electrons' masses of 12 semiconductors were 8% off HSE06's."}, "notes": ["A carrier's mass is the harmonic mean over directions.", "The distance to the next band is the least at one k-point, among the states within 0.1 eV of the edge.", "Values are capped at 50 mₑ. A heavier mass is only rough, and the interpolation's noise can make it far too light.", "The remaining notes are on the crystal's structure and ground state.", "The gap of an oxide of Zn, Cd, In or tetravalent Sn in r²SCAN is often half the real one."], "values": {"electron_mass_mₑ": 0.45, "electron_masses_by_direction_mₑ": {"at 9° from [01−1]": 0.43, "at 19° from [111]": 0.45, "at 13° from [1−10]": 0.48}, "electron_density_of_states_mass_mₑ": 0.44, "effective_density_of_conduction_states_at_300_K_per_cm3": 7.4e+18, "conduction_bottom_at": "Γ", "distance_to_the_next_conduction_band_eV": 1.3, "hole_mass_mₑ": 16, "hole_masses_by_direction_mₑ": {"at 2° from a": 6.6, "at 15° from c": 42, "at 14° from the normal to the ac plane": "over 50"}, "hole_density_of_states_mass_mₑ": 15, "effective_density_of_valence_states_at_300_K_per_cm3": 1.4e+21, "valence_top_at": "Γ", "distance_to_the_next_valence_band_eV": 0.0}, "structure": {"cell": {"a": 6.916, "b": 8.788, "c": 10.927, "alpha": 77.59, "beta": 89.22, "gamma": 70.69}, "sites": [["K", "2i", 0.0086, 0.4672, 0.1985], ["K", "2i", 0.1218, 0.9103, 0.6669], ["K", "2i", 0.1273, 0.0838, 0.8836], ["K", "2i", 0.1892, 0.3553, 0.584], ["K", "2i", 0.2784, 0.6565, 0.9869], ["K", "2i", 0.3383, 0.1235, 0.3782], ["K", "2i", 0.395, 0.8652, 0.2057], ["K", "2i", 0.4782, 0.5575, 0.7046], ["Zn", "2i", 0.2137, 0.7196, 0.4399], ["Zn", "2i", 0.3337, 0.2304, 0.0608], ["O", "2i", 0.0586, 0.6794, 0.5806], ["O", "2i", 0.1058, 0.1585, 0.1088], ["O", "2i", 0.142, 0.6875, 0.2828], ["O", "2i", 0.3541, 0.3634, 0.9031], ["O", "2i", 0.4255, 0.8015, 0.4673], ["O", "2i", 0.4425, 0.8343, 0.8179]], "relaxed_in": "r²SCAN", "starting_structure": "a calculated one from the Materials Project"}, "ground_state": {"method": "r²SCAN", "program": "dft", "energy_above_hull_meV_per_atom": 0, "magnetic_order": "none"}, "notes_on_the_results": {"notes": ["Holes, whose edge lies at Γ: 6.62 mₑ at 2° from a, 42.2 at 15° from c and 69 at 14° from the normal to the ac plane, with a harmonic mean of 15.9. Their density-of-states mass, with all bands and valleys, is 14.7 mₑ. At the edge's own wavevector, the next band lies 0.04 eV lower. Among the states within 0.1 eV of the edge, that vertical distance falls to zero."]}, "run_times": {"this_property": ["r²SCAN single point with band energies, 6 runs (32 atoms, 24 k-points): from 16 s (bands at 1 k-point) to 61 s (bands at 320 k-points) on 16 vCPUs (AMD EPYC), summing to 3.9 min.", "BoltzTraP2, band interpolation and Boltzmann transport (32 atoms, 9 bands, 400 irreducible k-points): 5 s on 4 vCPUs (AMD EPYC).", "Together these used 62 vCPU-minutes."]}}